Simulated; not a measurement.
{"formula": "Pt3Al", "space_group": "Pm-3m", "property": "surface energy and work function", "of": {"face": "(1 0 0)", "termination": "half a plane of Pt, with PtAl at 1.95 Å beneath it as cut"}, "method": {"name": "r²SCAN on a slab", "program": "dft", "known_error": "In our r²SCAN tests, work functions were 0.2 eV too low on average and up to 0.7 (37 faces of 16 crystals), and five elements' mean surface energies within 21% of measurement; compounds' are untested."}, "notes": ["The surface stress is rough: in our test on one face of a metal, it went from 0.8 to 1.9 N/m with the mesh and the thickness.", "The cut leaves half of one plane on each side, and a face that ends in a whole plane can have very different values.", "The cut breaks 39.7 Pt–Pt (2.75 Å) and 26.4 Pt–Al (2.75 Å) bonds per nm², for the two new faces together.", "The slab is bare and stoichiometric. A learned potential (PET-OMat) chose its cut and starting positions, from which r²SCAN relaxed it, with its middle held. A reconstruction may have been missed, and no other thickness was tried.", "The values leave out spin–orbit coupling.", "The remaining notes are on the crystal's structure and ground state.", "A real form can lie above another if it is made at high pressure or temperature. DFT can also misrank two forms, as r²SCAN puts rutile above anatase, and hcp Co above bcc."], "caution": "The crystal's structure or ground state is in some doubt; see the notes after the results.", "values": {"surface_energy_J_per_m2": 2.14, "work_function_eV": 5.08, "tensile_surface_stress_averaged_over_directions_N_per_m": 1.6, "outer_atoms_move_out_from_slab_middle_A": {"Pt": -0.34}}, "structure": {"cell": {"a": 3.889}, "sites": [["Pt", "3c", 0, 0.5, 0.5], ["Al", "1a", 0, 0, 0]], "relaxed_in": "r²SCAN", "starting_structure": "a calculated one from the Materials Project", "slab": {"atoms": 32, "thickness_A": 15.6, "surface_cell": {"a": 5.5, "b": 5.5, "gamma": 90.0}}}, "ground_state": {"method": "r²SCAN", "program": "dft", "energy_above_hull_meV_per_atom": 17, "magnetic_order": "none"}, "notes_on_the_results": {"notes": ["Another cut of this face gives 2.08 J/m², as the mean of its two sides.", "The remaining notes are on the crystal's structure and ground state.", "The crystal lies 17 meV per atom above another structure of this formula, one from the Materials Project in space group P4/mbm."]}, "run_times": {"this_property": ["The learned potential PET-OMat, first guess at the structure, which DFT may not use (4 atoms): 12 s on 4 vCPUs (Intel Xeon).", "The learned potential PET-OMat, screening and relaxations of candidate slabs, 3 runs (at most 112 atoms): from 30 s (1 face) to 60 s (8 faces) on 16 vCPUs (AMD EPYC), summing to 2.5 min.", "r²SCAN relaxation in a fixed cell, 5 runs (cell with vacuum): from 15 s (16 atoms, 100 k-points, 5 steps) to 1.8 min (48 atoms, 36 k-points, 5 steps) on 16 vCPUs, summing to 3.4 min.", "r²SCAN relaxation in a fixed cell (48 atoms, 35 k-points, cell with vacuum, 5 steps): 4 s on one H100 GPU.", "r²SCAN single point, 9 runs: from 13 s (4 atoms, 3,332 k-points) to 4.0 min (48 atoms, 70 k-points, cell with vacuum) on 4 vCPUs, summing to 8.7 min.", "r²SCAN single point, 3 runs (cell with vacuum): from 31 s (24 atoms, 140 k-points) to 2.3 min (48 atoms, 81 k-points) on 16 vCPUs, summing to 3.5 min.", "Together these used 3.1 vCPU-hours and 4 s of an H100.", "These runs were for 6 cuts of its faces together."]}}